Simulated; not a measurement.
{"formula": "K2Pt3PuO12", "space_group": "R-3m", "property": "relaxed structure and formation energy", "method": {"name": "r²SCAN", "program": "dft", "known_error": "On compounds of Pa to Cm in our tests, with or without rVV10, it missed over 50 measured formation enthalpies by 0.07 to 0.08 eV per atom and 147 volumes by 2.2% on average."}, "notes": ["A learned potential took the relaxation's first steps, and DFT finished it. No distortion of lower symmetry was looked for, except any that an order of spins or orbitals brings, so the crystal may be unstable against one.", "The values with spin–orbit coupling rest on a further run, with no atom moved and the spins started along c. All the others leave it out. With Pa to Cm we haven't tested the coupling's effect on the formation energy against measurement, and it can differ much between functionals and between programs.", "The hull is built from a list of measured and predicted phases of these elements, in the same method. Most of those were relaxed by a learned potential and then loosely by DFT, which in a few left the potential's cell as it was.", "In our tests the cohesive energies of 22 transition metals missed by 0.4 eV per atom on average, and a compound carries its elements' errors in proportion.", "In our tests the cohesive energies of Th to Cm missed by up to 1 eV per atom.", "The density takes Pu's mass number as 244.", "A label such as O1 counts that element's sites, in the structure's order.", "The formation energy is relative to bcc K, fcc Pt, distorted δ-Pu (not its usual form, antiferromagnetic in r²SCAN, unlike the real metal) and O₂ molecules.", "Our list of phases has no other structure of this formula, so none was compared.", "A partly filled 5f shell has several states in r²SCAN, and a calculation can end in one that is up to 0.1 eV per atom above the lowest, with another gap and another ranking of the magnetic orders.", "The moments on plutonium are the spins alone, without the orbital moment, which opposes the spin and is usually as large or larger. The real moments on plutonium, and their order, may be quite different, or they may vanish.", "Plutonium has no stable isotope, so this crystal is radioactive.", "Without a U, r²SCAN can turn an insulating oxide or halide with moments into a metal.", "r²SCAN can give a metal moments that are too large, or that the real one lacks, and can choose the wrong order."], "caution": "Some of these results are doubtful; see the notes after them.", "values": {"formation_energy_eV_per_atom": -1.206, "energy_above_hull_meV_per_atom": 93, "cohesive_energy_eV_per_atom": 4.32, "band_gap_eV": 0.0, "states_at_fermi_level_per_eV_per_atom": 0.09, "unenhanced_sommerfeld_coefficient_mJ_per_K2_per_mol_of_atoms": 0.21, "density_g_per_cm3": 6.82, "volume_Å3_per_atom": 14.88, "magnetic_order": "ferrimagnetic", "kind_of_order_is_decided_in_this_method": false, "net_moment_μB_per_formula_unit": 2.0, "formation_energy_with_spin_orbit_eV_per_atom": -1.263, "band_gap_with_spin_orbit_eV": 0.0, "states_at_fermi_level_with_spin_orbit_per_eV_per_atom": 0.15, "dimensions_of_bonding": 3, "is_polar": false, "nearest_neighbours_Å": {"Pt–O": 1.95, "Pu–O": 1.99, "K–O": 2.89}, "neighbours": {"K": "15 O (3 at 2.89 and 12 at 3.27 to 3.57 Å) [3 more O at 4.01 Å]", "Pt": "6 O (4 at 1.95 and 2 at 1.98 Å) [PtO₆ octahedron, angles 82 to 98°]", "Pu": "6 O at 1.99 Å [PuO₆ octahedron]", "O1": "1 Pt at 1.98 Å, 1 Pu at 1.99 Å and 3 K (1 at 3.27 and 2 at 3.57 Å)", "O2": "2 Pt at 1.95 Å (131° apart) and 1 K at 2.89 Å"}, "shortest_distances_of_other_pairs_Å": {"Pt–Pt": 3.55, "Pt–Pu": 3.69}, "lowest_mixture_of_other_formulas": [{"formula": "K2Pt3O7", "space_group": "Pnma", "share_of_atoms": 0.333, "formation_energy_eV_per_atom": -1.0, "structure_is_by_analogy": true}, {"formula": "K2Pu2O7", "space_group": "P-1", "share_of_atoms": 0.306, "formation_energy_eV_per_atom": -2.639, "structure_is_by_analogy": true}, {"formula": "PtO2", "space_group": "Pnnm", "share_of_atoms": 0.25, "formation_energy_eV_per_atom": -0.625, "structure_is_from": "the Materials Project"}, {"formula": "O2", "space_group": "C2/m", "share_of_atoms": 0.111, "formation_energy_eV_per_atom": -0.028, "structure_is_from": "the Materials Project"}], "energy_above_that_mixture_meV_per_atom": 93}, "structure": {"cell": {"a": 7.097, "c": 18.421}, "sites": [["K", "6c", 0, 0, 0.3882], ["Pt", "9d", 0.5, 0, 0.5], ["Pu", "3a", 0, 0, 0], ["O", "18h", 0.1332, 0.8668, 0.9383], ["O", "18h", 0.1377, 0.8623, 0.1912]], "relaxed_in": "r²SCAN", "before_relaxation": {"source": "a calculated one from the Alexandria database", "space_group": "R-3m", "cell": {"a": 7.191, "c": 18.654}, "sites": [["K", "6c", 0, 0, 0.3854], ["Pt", "9d", 0.5, 0, 0.5], ["Pu", "3a", 0, 0, 0], ["O", "18h", 0.1322, 0.8678, 0.9383], ["O", "18h", 0.1363, 0.8637, 0.1922]]}}, "notes_on_the_results": {"notes": ["The states at the Fermi level are averaged over about 0.1 eV. Its bands overlap so little that this average may be what gives it most of them, so they and the Sommerfeld coefficient are only rough.", "Through its 6 O, Pt shares corners with 4 Pt (Pt–O–Pt 131°) and 2 Pu. Through its 6 O, Pu shares corners with 6 Pt. That count leaves out K.", "The magnetic order is undecided, since the orders that were compared may have ended in different structures or states.", "It has no gap, as the valence and conduction bands overlap, by at least 0.04 eV. r²SCAN puts the filled 5f levels of plutonium too high and the empty ones too low, which can close a gap, and then makes its magnetic order unreliable.", "With spin–orbit coupling it has no gap, as the valence and conduction bands, of both spins together, touch. Without it there is none, as they overlap by at least 0.04 eV."]}, "run_times": {"relaxation_and_ground_state": ["The learned potential PET-OMat, first guess at the structure, which DFT may not use (18 atoms): 11 s on 4 vCPUs (AMD EPYC).", "r²SCAN single point, 4 runs (18 atoms): from 23 s (4×4×4 k-mesh, light settings) to 79 s (50 k-points, spin-polarised) on 4 vCPUs (Intel Xeon), summing to 4.1 min.", "r²SCAN single point, 22 runs (spin-polarised): from 31 s (18 atoms, 4×4×4 k-mesh, light settings) to 8.9 min (36 atoms, 256 k-points) on 16 vCPUs, summing to 53 min.", "r²SCAN single point, 2 runs (36 atoms, 192 k-points, spin-polarised): 5.4 to 17 min each on 32 vCPUs (Intel Xeon).", "r²SCAN relaxation, 6 runs (spin-polarised): from 44 s (18 atoms, 162 k-points, 2 steps) to 4.5 min (36 atoms, 72 k-points, 5 steps) on 16 vCPUs (Intel Xeon), summing to 13 min.", "r²SCAN relaxation (36 atoms, 72 k-points, spin-polarised, 5 steps): 10 min on 32 vCPUs (Intel Xeon).", "r²SCAN single point with band energies, 5 runs (18 atoms, 7×7×7 k-mesh, spin-polarised): from 54 s (bands at 48 k-points) to 1.8 min (bands at 63 k-points) on 16 vCPUs (Intel Xeon), summing to 6.8 min.", "r²SCAN single point with density of states (18 atoms, 4×4×4 k-mesh, 8×8×8 k-mesh for the density of states, spin-polarised): 42 s on 16 vCPUs (Intel Xeon).", "r²SCAN+SOC single point with density of states (18 atoms, 4×4×4 k-mesh, 8×8×8 k-mesh for the density of states): 4.4 min on 16 vCPUs (Intel Xeon).", "r²SCAN+SOC single point with band energies, 2 runs (18 atoms, 4×4×4 k-mesh): 2.5 min (bands at 14 k-points) and 21 min (with a search for the band edges over many further k-points) on 16 vCPUs (Intel Xeon).", "Together these used 44 vCPU-hours."]}}